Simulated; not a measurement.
{"formula": "Tb2NpN4", "space_group": "Pbam", "property": "effective masses", "method": {"name": "r²SCAN without spin–orbit coupling or phonons, as the bare bands' conductivity masses, averaged over each edge's carriers at 300 K", "program": "Our DFT code and BoltzTraP2 26.3.1"}, "notes": ["A carrier's mass is the harmonic mean over directions.", "The distance to the next band is the least at one k-point, among the states within 0.1 eV of the edge.", "Real 4f levels, which are left out, can lie within the gap, and then take the place of a band edge.", "The moments are held in their order, which a real crystal may have lost at 300 K. Another order, even of nearly the same energy, can halve or double a heavy mass.", "Values are capped at 50 mₑ. A heavier mass is only rough, and the interpolation's noise can make it far too light.", "In reality an actinide's 5f bands are much changed by spin–orbit coupling and by correlation, which are left out, so the figures for any edge that is made of them are only a rough guide.", "The remaining notes are on the crystal's structure and ground state.", "Tb is calculated as trivalent, with its 4f electrons held in the core, so their moment and levels are left out. Its PAW file is pslibrary's, regenerated with an added f projector that was set by agreement with VASP.", "A partly filled 5f shell has several states in r²SCAN, and a calculation can end in one that is up to 0.1 eV per atom above the lowest, with another gap and another ranking of the magnetic orders.", "The ground state's moments on neptunium are the spins alone, without the orbital moments that spin–orbit coupling brings. The real moments on neptunium, and their order, may be quite different, or they may vanish.", "r²SCAN puts the filled 5f levels of neptunium too high and the empty ones too low, so the real gap may be much wider than r²SCAN's.", "With spin–orbit coupling a gap in r²SCAN is usually too narrow, so it needn't be nearer the real one than the gap without.", "The ground state's values with spin–orbit coupling are our DFT code's without it, plus the changes that VASP finds in r²SCAN, since our DFT code can't add it with our PAW files that hold 4f electrons in the core.", "r²SCAN can choose the wrong magnetic order, or give one to a crystal that really has none."], "caution": "Some of these results are doubtful; see the notes after them.", "structure": {"cell": {"a": 5.824, "b": 9.617, "c": 3.529}, "sites": [["Tb", "4g", 0.0693, 0.3218, 0], ["Np", "2b", 0, 0, 0.5], ["N", "4g", 0.23, 0.0473, 0], ["N", "4h", 0.1384, 0.8076, 0.5]], "relaxed_in": "r²SCAN", "starting_structure": "a calculated one from the Alexandria database"}, "values": {"electron_mass_mₑ": 1.3, "electron_masses_by_direction_mₑ": {"along c": 0.87, "along a": 0.9, "along b": 8.5}, "electron_density_of_states_mass_mₑ": 2.8, "effective_density_of_conduction_states_at_300_K_per_cm3": 1.2e+20, "distance_to_the_next_conduction_band_of_its_spin_eV": 0.0, "hole_mass_mₑ": 7.0, "hole_masses_by_direction_mₑ": {"along a": 4.6, "along b": 4.8, "along c": "over 50"}, "hole_density_of_states_mass_mₑ": 7.9, "effective_density_of_valence_states_at_300_K_per_cm3": 5.5e+20, "distance_to_the_next_valence_band_of_its_spin_eV": 0.0}, "ground_state": {"method": "r²SCAN", "program": "our DFT code", "energy_above_hull_meV_per_atom": 0, "magnetic_order_without_4f_moments": "antiferromagnetic"}, "notes_on_the_results": {"notes": ["Two bands of one spin meet at the conduction bottom, to within 5 meV.", "Holes: 4.63 mₑ along a, 4.81 along b and 320 along c, with a harmonic mean of 7.03. Their density-of-states mass, with all bands and valleys, is 7.88 mₑ. At the edge's own wavevector, the next band of its spin lies 0.15 eV lower. Among the states within 0.1 eV of the edge, that vertical distance falls to zero.", "The gap of these bands, 1.02 eV, is well under HSE06's, 2.20, so their edges may be other states than the real ones, or have other shapes.", "The magnetic cell is twice as large as the crystal's primitive cell. That folds the bands, so the next band can be the same one, brought from another wavevector.", "The remaining notes are on the crystal's structure and ground state.", "The ground state's band edges weren't searched for again with spin–orbit coupling, so its gap with that may be too wide."], "on_the_method": {"known_error": "We have no test on magnets or on bands as narrow as its holes', whose masses depend strongly on the functional, and whose real carriers often hop as small polarons."}}, "run_times": {"this_property": ["Our DFT code, r²SCAN single point with band energies, 7 runs (28 atoms, 96 k-points, spin-polarised): from 33 s (bands at 30 k-points) to 3.4 min (bands at 320 k-points) on 16 vCPUs, summing to 12 min.", "BoltzTraP2, band interpolation and Boltzmann transport (28 atoms, 20 bands, 475 irreducible k-points): 24 s on 4 vCPUs (AMD EPYC).", "Together these used 3.2 vCPU-hours."]}}